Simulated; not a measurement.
{"material": "amorphous Ti₀.₆Si₀.₄O₁.₄₅N₀.₃₆ on InP", "family": "amorphous insulators on silicon, germanium and other cubic channels", "design": {"channel": "InP", "host": "Ti", "guest": "Si", "share": 0.4, "nitrogen": 0.2}, "what": "one periodic stack of amorphous Ti₀.₆Si₀.₄O₁.₄₅N₀.₃₆ and InP(001), with two interfaces", "formula": "In48Ti33N22O89P40Si22", "method": "A stack is periodic, with two abrupt interfaces on InP(001), and has no native oxide, interlayer, hydrogen or fixed charge. Both of the channel's faces end in In. The insulator has just enough extra anions to take the electrons of the faces' cut bonds. The insulator was melted and quenched between the faces by the learned potential PET-MAD, with every mass set to 25 u, under restraints that keep the channel whole, its back bonds free of anions, the anions apart and the film unpolarised. Then r²SCAN relaxed it for up to about eight steps at one k-point, with the channel's inner planes held, and lined up the two sides by the potentials at their atoms. The insulator's edges are medians over 6 cells of the glass alone, which PET-MAD quenched and r²SCAN relaxed. They are from PBE0 with 1/ε∞ of exact exchange, in one snapshot of PET-MAD's zero-point and 300 K vibrations. The channel's edges are HSE06's at r²SCAN's lattice, with the valence edge raised as spin–orbit coupling raises r²SCAN's. The code is our DFT code, but for the channel's lattice and spin–orbit shift and the glass's ε∞, which are VASP's.", "check_against_measurements": {"summary": "This method failed its check, against internal photoemission from one group on 12 channels and photoemission from seven groups on silicon. Between channels, a change in the insulator's conduction edge over the channel's valence edge was 0.68 eV off (root mean square), where 0.5 was allowed and predicting no change gives 0.70. A change of insulator was 0.69 eV off for electrons, against 0.64, and 0.87 for holes, against 0.92. Without silica, both were about twice as far off as predicting no change. Against internal photoemission, the conduction edges of insulators other than silica lay 0.5 eV too low on silicon, on average, and 0.5 eV too high on germanium. Barriers for holes were 0.7 eV too high on average, and Al₂O₃'s and HfO₂'s on silicon 0.9 to 2.3 eV too high. Nine of the alloy channels weren't compared, SiGe among them. The channel's gap, which the barrier for electrons subtracts, is unchecked, as are the density, the permittivity and the bonds.", "properties": {}}, "caveats": ["The potential feels no long-range field, and it sets where the ions near the interface end up, and so the interface's dipole. Melting eight pairs again in r²SCAN moved their mean barriers by up to 0.7 eV, and the standard errors leave that out.", "A stack has a gap if r²SCAN gives it over 0.3 eV at its one k-point. The others are averaged in, and the mean is unsound if they are the majority.", "By our own rule, a cell is partly crystallised if its cations' strongest Bragg peak is over half a perfect crystal's. Glassy ones have 0.15 to 0.4 of it, and some lie between.", "The hybrid's gaps of these glasses can miss those of real films by about 2 eV either way. Silica's is 9.9 eV against a measured 8.9 (Afanas'ev and Stesmans, 2000)."], "this_stack": {"electron_barrier_ev": 1.665, "hole_barrier_ev": 1.726, "r2scan_gap_at_one_k_point_ev": 1.252}, "mean_of_all_stacks": {"electron_barrier_ev": 1.77, "hole_barrier_ev": 1.621, "percent_with_a_gap": 100.0}, "partly_crystallised": false, "strongest_bragg_peak_of_the_cations": 0.175, "mean_atom_of_the_channel_faces": {"bonds_to_insulator_anions": 2.438, "bonds_to_insulator_cations": 0.25, "bonds_along_the_face": 0.0, "share_with_under_four_bonds": 0.062}, "largest_force_left_ev_angstrom": 0.055, "quench_ps": 13.8, "structure_from_learned_potential": {"lattice_angstrom": [[11.81, 0.0, 0.0], [0.0, 11.81, 0.0], [0.0, 0.0, 33.167]], "sites_fractional": [["In", 0.009, 0.0056, 0.4338], ["In", 0.2854, 0.2073, 0.4566], ["In", 0.9714, 0.4733, 0.443], ["In", 0.2503, 0.7634, 0.435], ["In", 0.5129, 0.0259, 0.4594], ["In", 0.7478, 0.2537, 0.443], ["In", 0.5028, 0.515, 0.4399], ["In", 0.7256, 0.764, 0.4498], ["P", 0.1382, 0.3638, 0.4109], ["P", 0.3942, 0.1195, 0.3995], ["P", 0.1307, 0.884, 0.3904], ["P", 0.3664, 0.6214, 0.3963], ["P", 0.6335, 0.3874, 0.3985], ["P", 0.8733, 0.1318, 0.3989], ["P", 0.6258, 0.8935, 0.4009], ["P", 0.8681, 0.6326, 0.4061], ["In", 0.0083, 0.2561, 0.3576], ["In", 0.2624, 0.0108, 0.3532], ["In", 0.9972, 0.7477, 0.356], ["In", 0.2413, 0.4905, 0.3567], ["In", 0.5059, 0.2568, 0.3561], ["In", 0.7522, 0.0014, 0.3547], ["In", 0.5045, 0.7567, 0.3576], ["In", 0.7571, 0.5088, 0.3547], ["P", 0.125, 0.125, 0.3116], ["P", 0.375, 0.375, 0.3116], ["P", 0.125, 0.625, 0.3116], ["P", 0.375, 0.875, 0.3116], ["P", 0.625, 0.125, 0.3116], ["P", 0.875, 0.375, 0.3116], ["P", 0.625, 0.625, 0.3116], ["P", 0.875, 0.875, 0.3116], ["In", 0.0, 0.0, 0.2671], ["In", 0.25, 0.25, 0.2671], ["In", 0.0, 0.5, 0.2671], ["In", 0.25, 0.75, 0.2671], ["In", 0.5, 0.0, 0.2671], ["In", 0.75, 0.25, 0.2671], ["In", 0.5, 0.5, 0.2671], ["In", 0.75, 0.75, 0.2671], ["P", 0.125, 0.375, 0.2225], ["P", 0.375, 0.125, 0.2225], ["P", 0.125, 0.875, 0.2225], ["P", 0.375, 0.625, 0.2225], ["P", 0.625, 0.375, 0.2225], ["P", 0.875, 0.125, 0.2225], ["P", 0.625, 0.875, 0.2225], ["P", 0.875, 0.625, 0.2225], ["In", 0.0, 0.25, 0.178], ["In", 0.25, 0.0, 0.178], ["In", 0.0, 0.75, 0.178], ["In", 0.25, 0.5, 0.178], ["In", 0.5, 0.25, 0.178], ["In", 0.75, 0.0, 0.178], ["In", 0.5, 0.75, 0.178], ["In", 0.75, 0.5, 0.178], ["P", 0.125, 0.125, 0.1335], ["P", 0.375, 0.375, 0.1335], ["P", 0.125, 0.625, 0.1335], ["P", 0.375, 0.875, 0.1335], ["P", 0.625, 0.125, 0.1335], ["P", 0.875, 0.375, 0.1335], ["P", 0.625, 0.625, 0.1335], ["P", 0.875, 0.875, 0.1335], ["In", 0.0004, 0.0013, 0.0877], ["In", 0.2456, 0.2535, 0.0876], ["In", 0.0001, 0.5009, 0.0882], ["In", 0.2478, 0.7491, 0.0861], ["In", 0.4952, 0.0033, 0.0905], ["In", 0.7427, 0.2585, 0.09], ["In", 0.4957, 0.5026, 0.0887], ["In", 0.7583, 0.7417, 0.0896], ["P", 0.1151, 0.3721, 0.0416], ["P", 0.3759, 0.1286, 0.0445], ["P", 0.1227, 0.8773, 0.0386], ["P", 0.3577, 0.6041, 0.0421], ["P", 0.6189, 0.3813, 0.0421], ["P", 0.8839, 0.1466, 0.0482], ["P", 0.6222, 0.8668, 0.0493], ["P", 0.886, 0.6309, 0.0412], ["In", 0.9917, 0.2735, 0.9866], ["In", 0.2626, 0.9988, 0.9976], ["In", 0.0268, 0.7366, 0.9871], ["In", 0.2126, 0.4801, 0.9837], ["In", 0.4901, 0.258, 0.9966], ["In", 0.7332, 0.0285, 0.0218], ["In", 0.4879, 0.7405, 0.0104], ["In", 0.7785, 0.4806, 0.0019], ["O", 0.4532, 0.3749, 0.4748], ["O", 0.1794, 0.2118, 0.7741], ["N", 0.8459, 0.7822, 0.7182], ["O", 0.9769, 0.0975, 0.5218], ["Ti", 0.3823, 0.2281, 0.8354], ["Si", 0.0509, 0.8182, 0.4991], ["O", 0.3906, 0.7513, 0.6148], ["Ti", 0.3984, 0.4023, 0.9034], ["Si", 0.0569, 0.9839, 0.7935], ["O", 0.853, 0.36, 0.5605], ["O", 0.3865, 0.951, 0.5744], ["O", 0.1377, 0.3785, 0.8495], ["N", 0.8444, 0.3504, 0.9663], ["O", 0.2058, 0.587, 0.8321], ["Ti", 0.7166, 0.8634, 0.687], ["Si", 0.7891, 0.3884, 0.9208], ["Ti", 0.4367, 0.7277, 0.6663], ["O", 0.5507, 0.6898, 0.9525], ["O", 0.0688, 0.5566, 0.8967], ["O", 0.6057, 0.9866, 0.5817], ["Ti", 0.4492, 0.8403, 0.9289], ["Si", 0.7409, 0.4167, 0.6789], ["Ti", 0.6691, 0.1905, 0.8235], ["Ti", 0.4554, 0.6849, 0.5692], ["Si", 0.0939, 0.3206, 0.7631], ["Ti", 0.2108, 0.2565, 0.59], ["Ti", 0.8592, 0.6618, 0.5371], ["Ti", 0.3525, 0.0867, 0.5524], ["Si", 0.4325, 0.4016, 0.5837], ["O", 0.8881, 0.4543, 0.8936], ["Ti", 0.9116, 0.618, 0.8985], ["Si", 0.2443, 0.2504, 0.9397], ["O", 0.4622, 0.388, 0.631], ["O", 0.3517, 0.4041, 0.8391], ["N", 0.7134, 0.9266, 0.7451], ["Si", 0.4301, 0.7292, 0.8562], ["O", 0.7462, 0.6595, 0.8821], ["Si", 0.5964, 0.251, 0.8994], ["N", 0.1212, 0.3321, 0.9401], ["O", 0.9467, 0.6537, 0.6529], ["O", 0.0098, 0.905, 0.6712], ["N", 0.412, 0.1438, 0.5018], ["N", 0.1969, 0.1392, 0.5477], ["Ti", 0.5354, 0.2798, 0.5047], ["N", 0.777, 0.2986, 0.6496], ["O", 0.9483, 0.9233, 0.7735], ["Ti", 0.8987, 0.0315, 0.5635], ["N", 0.5762, 0.8884, 0.4961], ["Ti", 0.088, 0.2332, 0.6644], ["Ti", 0.5201, 0.4951, 0.8214], ["O", 0.5573, 0.7514, 0.8735], ["Si", 0.8176, 0.6438, 0.636], ["Ti", 0.7306, 0.1521, 0.6836], ["O", 0.6232, 0.1677, 0.4739], ["N", 0.7217, 0.3025, 0.8897], ["Ti", 0.6798, 0.727, 0.8292], ["O", 0.2422, 0.2719, 0.6493], ["O", 0.9773, 0.245, 0.8777], ["N", 0.6781, 0.2872, 0.7795], ["Ti", 0.2941, 0.682, 0.801], ["O", 0.8211, 0.6271, 0.5872], ["O", 0.7573, 0.7635, 0.6455], ["O", 0.3462, 0.1155, 0.7143], ["Ti", 0.9233, 0.0157, 0.9385], ["Si", 0.2206, 0.6772, 0.7096], ["N", 0.1964, 0.4276, 0.7726], ["O", 0.1076, 0.9161, 0.8331], ["O", 0.7701, 0.0165, 0.9542], ["Ti", 0.9763, 0.7641, 0.6903], ["O", 0.5826, 0.9142, 0.9391], ["O", 0.4111, 0.2182, 0.782], ["O", 0.9862, 0.7447, 0.534], ["Si", 0.817, 0.3952, 0.5151], ["O", 0.0203, 0.103, 0.8136], ["N", 0.3407, 0.8187, 0.8287], ["O", 0.5064, 0.312, 0.5577], ["O", 0.5545, 0.8301, 0.6687], ["O", 0.5231, 0.5026, 0.8851], ["N", 0.5797, 0.1633, 0.7077], ["O", 0.9546, 0.8721, 0.4693], ["O", 0.5836, 0.8321, 0.8018], ["Ti", 0.3074, 0.1236, 0.6558], ["Si", 0.5988, 0.9474, 0.7748], ["O", 0.2995, 0.768, 0.6862], ["Ti", 0.5063, 0.9074, 0.6088], ["O", 0.5981, 0.106, 0.9854], ["O", 0.647, 0.5867, 0.8128], ["O", 0.8667, 0.5258, 0.5076], ["Si", 0.483, 0.7824, 0.4832], ["O", 0.4706, 0.5797, 0.6724], ["Si", 0.8306, 0.8555, 0.7619], ["O", 0.1352, 0.7282, 0.4784], ["N", 0.1705, 0.6478, 0.964], ["O", 0.0032, 0.1056, 0.967], ["O", 0.6079, 0.0586, 0.8042], ["O", 0.9069, 0.6558, 0.9486], ["O", 0.3309, 0.3345, 0.9675], ["O", 0.1674, 0.9936, 0.7644], ["Ti", 0.8347, 0.3084, 0.7558], ["O", 0.4456, 0.0217, 0.6592], ["O", 0.3777, 0.9426, 0.8978], ["O", 0.9612, 0.1334, 0.6584], ["O", 0.8232, 0.1784, 0.724], ["O", 0.686, 0.3662, 0.504], ["O", 0.6052, 0.1127, 0.9059], ["O", 0.7511, 0.5338, 0.6532], ["O", 0.9857, 0.8775, 0.9415], ["Si", 0.4783, 0.0629, 0.7064], ["O", 0.3938, 0.8502, 0.4544], ["O", 0.7387, 0.0029, 0.6654], ["N", 0.4259, 0.6234, 0.8212], ["N", 0.5775, 0.7765, 0.578], ["O", 0.099, 0.7261, 0.7217], ["Si", 0.6345, 0.0377, 0.9444], ["N", 0.1072, 0.3235, 0.7103], ["O", 0.3696, 0.7095, 0.9004], ["O", 0.4098, 0.7191, 0.5183], ["O", 0.2982, 0.6498, 0.7487], ["O", 0.2084, 0.5542, 0.6876], ["O", 0.2955, 0.3755, 0.5745], ["Ti", 0.0437, 0.3845, 0.8923], ["Ti", 0.2668, 0.9242, 0.8586], ["Ti", 0.5542, 0.3061, 0.7439], ["O", 0.8087, 0.9241, 0.5469], ["O", 0.5193, 0.3114, 0.9345], ["O", 0.138, 0.101, 0.4685], ["Si", 0.0317, 0.0167, 0.6457], ["O", 0.0529, 0.2868, 0.6104], ["O", 0.3121, 0.2612, 0.8954], ["Ti", 0.2357, 0.4253, 0.7164], ["Si", 0.4828, 0.4418, 0.6755], ["O", 0.8257, 0.4208, 0.7174], ["Ti", 0.2789, 0.1049, 0.7707], ["O", 0.5591, 0.6784, 0.4616], ["N", 0.9656, 0.3229, 0.7818], ["Ti", 0.8754, 0.2732, 0.6066], ["O", 0.7058, 0.4998, 0.9382], ["N", 0.6055, 0.401, 0.698], ["O", 0.2416, 0.1208, 0.9535], ["O", 0.3512, 0.1672, 0.6005], ["O", 0.9512, 0.0245, 0.8826], ["O", 0.4896, 0.9701, 0.7433], ["Ti", 0.034, 0.8605, 0.8827], ["O", 0.3861, 0.3856, 0.7053], ["N", 0.5254, 0.2538, 0.8538], ["O", 0.3006, 0.5052, 0.9164], ["O", 0.8126, 0.1405, 0.8338], ["O", 0.8844, 0.3387, 0.4751], ["Ti", 0.2015, 0.6508, 0.9106], ["O", 0.9564, 0.741, 0.8677], ["O", 0.1214, 0.9278, 0.5183], ["O", 0.3036, 0.077, 0.8286], ["O", 0.8204, 0.1444, 0.587], ["Ti", 0.6188, 0.6102, 0.9119], ["Si", 0.2238, 0.4521, 0.8226], ["Ti", 0.6605, 0.8733, 0.5438], ["N", 0.1756, 0.814, 0.8954], ["N", 0.1644, 0.0735, 0.6539], ["Si", 0.1101, 0.0669, 0.5159], ["O", 0.8025, 0.7796, 0.8024], ["O", 0.0065, 0.9882, 0.5989], ["O", 0.4976, 0.4307, 0.7752], ["Si", 0.9399, 0.1383, 0.851], ["O", 0.7469, 0.7368, 0.512], ["O", 0.4609, 0.5305, 0.5711], ["O", 0.3794, 0.8622, 0.9771]]}, "structure_after_r2scan": {"lattice_angstrom": [[11.81, 0.0, 0.0], [0.0, 11.81, 0.0], [0.0, 0.0, 33.167]], "sites_fractional": [["In", 0.0102, 0.0039, 0.4372], ["In", 0.2841, 0.2054, 0.4582], ["In", 0.9658, 0.468, 0.4458], ["In", 0.252, 0.7629, 0.436], ["In", 0.5105, 0.02, 0.4609], ["In", 0.7428, 0.2465, 0.4417], ["In", 0.5, 0.5111, 0.4414], ["In", 0.7242, 0.7564, 0.4503], ["P", 0.1339, 0.3619, 0.4124], ["P", 0.3924, 0.118, 0.4008], ["P", 0.1304, 0.8841, 0.3919], ["P", 0.3665, 0.6199, 0.3969], ["P", 0.6311, 0.3861, 0.3991], ["P", 0.8735, 0.1258, 0.3997], ["P", 0.6252, 0.8902, 0.4023], ["P", 0.8683, 0.6283, 0.4069], ["In", 0.0066, 0.2541, 0.3583], ["In", 0.2618, 0.0103, 0.3538], ["In", 0.9969, 0.7471, 0.3569], ["In", 0.2394, 0.489, 0.3576], ["In", 0.5032, 0.2547, 0.3566], ["In", 0.7499, 0.9979, 0.355], ["In", 0.5042, 0.7555, 0.358], ["In", 0.7562, 0.5076, 0.3552], ["P", 0.125, 0.125, 0.3116], ["P", 0.375, 0.375, 0.3116], ["P", 0.125, 0.625, 0.3116], ["P", 0.375, 0.875, 0.3116], ["P", 0.625, 0.125, 0.3116], ["P", 0.875, 0.375, 0.3116], ["P", 0.625, 0.625, 0.3116], ["P", 0.875, 0.875, 0.3116], ["In", 0.0, 0.0, 0.2671], ["In", 0.25, 0.25, 0.2671], ["In", 0.0, 0.5, 0.2671], ["In", 0.25, 0.75, 0.2671], ["In", 0.5, 0.0, 0.2671], ["In", 0.75, 0.25, 0.2671], ["In", 0.5, 0.5, 0.2671], ["In", 0.75, 0.75, 0.2671], ["P", 0.125, 0.375, 0.2225], ["P", 0.375, 0.125, 0.2225], ["P", 0.125, 0.875, 0.2225], ["P", 0.375, 0.625, 0.2225], ["P", 0.625, 0.375, 0.2225], ["P", 0.875, 0.125, 0.2225], ["P", 0.625, 0.875, 0.2225], ["P", 0.875, 0.625, 0.2225], ["In", 0.0, 0.25, 0.178], ["In", 0.25, 0.0, 0.178], ["In", 0.0, 0.75, 0.178], ["In", 0.25, 0.5, 0.178], ["In", 0.5, 0.25, 0.178], ["In", 0.75, 0.0, 0.178], ["In", 0.5, 0.75, 0.178], ["In", 0.75, 0.5, 0.178], ["P", 0.125, 0.125, 0.1335], ["P", 0.375, 0.375, 0.1335], ["P", 0.125, 0.625, 0.1335], ["P", 0.375, 0.875, 0.1335], ["P", 0.625, 0.125, 0.1335], ["P", 0.875, 0.375, 0.1335], ["P", 0.625, 0.625, 0.1335], ["P", 0.875, 0.875, 0.1335], ["In", 0.0014, 0.9998, 0.0877], ["In", 0.2469, 0.2515, 0.0876], ["In", 0.0007, 0.5001, 0.0879], ["In", 0.2482, 0.7478, 0.0856], ["In", 0.4971, 0.0009, 0.0904], ["In", 0.7434, 0.2577, 0.0897], ["In", 0.496, 0.5014, 0.0885], ["In", 0.7584, 0.7417, 0.09], ["P", 0.1159, 0.3693, 0.0418], ["P", 0.3761, 0.125, 0.0448], ["P", 0.1215, 0.874, 0.0384], ["P", 0.3565, 0.6001, 0.0418], ["P", 0.6178, 0.3787, 0.0418], ["P", 0.8864, 0.1463, 0.0484], ["P", 0.6236, 0.865, 0.049], ["P", 0.885, 0.6304, 0.0414], ["In", 0.994, 0.2691, 0.9863], ["In", 0.2631, 0.994, 0.9983], ["In", 0.0259, 0.7308, 0.9872], ["In", 0.2167, 0.4746, 0.9839], ["In", 0.4894, 0.2528, 0.9968], ["In", 0.7353, 0.0278, 0.0223], ["In", 0.4904, 0.7354, 0.0108], ["In", 0.7784, 0.4789, 0.0025], ["O", 0.4441, 0.3691, 0.4745], ["O", 0.1791, 0.1984, 0.7797], ["N", 0.8548, 0.7738, 0.7177], ["O", 0.9782, 0.0849, 0.5261], ["Ti", 0.3832, 0.2182, 0.8363], ["Si", 0.0551, 0.8119, 0.5009], ["O", 0.3883, 0.7467, 0.6153], ["Ti", 0.3999, 0.3953, 0.9032], ["Si", 0.0565, 0.9742, 0.7947], ["O", 0.8437, 0.3519, 0.5601], ["O", 0.3896, 0.9498, 0.5765], ["O", 0.1399, 0.3682, 0.8488], ["N", 0.8459, 0.3474, 0.9681], ["O", 0.2065, 0.574, 0.8287], ["Ti", 0.7182, 0.8483, 0.688], ["Si", 0.7899, 0.3817, 0.9224], ["Ti", 0.4333, 0.7141, 0.6667], ["O", 0.5507, 0.6802, 0.9533], ["O", 0.0703, 0.5478, 0.8962], ["O", 0.6093, 0.9759, 0.5844], ["Ti", 0.4458, 0.8328, 0.9302], ["Si", 0.7414, 0.4015, 0.6799], ["Ti", 0.6653, 0.1763, 0.8227], ["Ti", 0.4509, 0.6779, 0.57], ["Si", 0.0911, 0.3035, 0.766], ["Ti", 0.207, 0.2465, 0.5948], ["Ti", 0.8606, 0.6562, 0.5374], ["Ti", 0.3552, 0.0859, 0.5546], ["Si", 0.4252, 0.3941, 0.5849], ["O", 0.8891, 0.4452, 0.8944], ["Ti", 0.9137, 0.6085, 0.8982], ["Si", 0.2444, 0.2437, 0.9397], ["O", 0.4612, 0.3776, 0.6315], ["O", 0.3528, 0.3945, 0.8388], ["N", 0.715, 0.9086, 0.7458], ["Si", 0.4321, 0.7209, 0.8568], ["O", 0.7467, 0.6496, 0.882], ["Si", 0.5976, 0.2414, 0.9002], ["N", 0.1214, 0.3249, 0.9395], ["O", 0.9455, 0.6293, 0.6541], ["O", 0.0437, 0.8636, 0.6706], ["N", 0.4095, 0.1386, 0.5029], ["N", 0.1973, 0.1322, 0.5518], ["Ti", 0.5297, 0.2768, 0.5045], ["N", 0.7799, 0.2806, 0.6524], ["O", 0.9496, 0.9099, 0.7754], ["Ti", 0.9033, 0.0165, 0.5683], ["N", 0.5762, 0.8841, 0.4988], ["Ti", 0.081, 0.2044, 0.6683], ["Ti", 0.5207, 0.4853, 0.8214], ["O", 0.5597, 0.7415, 0.8738], ["Si", 0.8171, 0.6267, 0.6364], ["Ti", 0.7315, 0.136, 0.6859], ["O", 0.6196, 0.1653, 0.4747], ["N", 0.7225, 0.2943, 0.8923], ["Ti", 0.6821, 0.7125, 0.8291], ["O", 0.2353, 0.2609, 0.6543], ["O", 0.9767, 0.2361, 0.878], ["N", 0.6756, 0.2772, 0.78], ["Ti", 0.2973, 0.6719, 0.8005], ["O", 0.8216, 0.6181, 0.5873], ["O", 0.7552, 0.7444, 0.6476], ["O", 0.3477, 0.1018, 0.7164], ["Ti", 0.9216, 0.0088, 0.9387], ["Si", 0.2232, 0.6471, 0.7115], ["N", 0.1975, 0.4088, 0.7707], ["O", 0.1091, 0.9103, 0.8348], ["O", 0.7688, 0.0082, 0.9555], ["Ti", 0.9851, 0.7343, 0.6923], ["O", 0.5796, 0.9058, 0.9412], ["O", 0.4114, 0.2063, 0.783], ["O", 0.9902, 0.7355, 0.5351], ["Si", 0.8077, 0.3911, 0.5151], ["O", 0.0153, 0.093, 0.8137], ["N", 0.3424, 0.8094, 0.8294], ["O", 0.4949, 0.304, 0.5576], ["O", 0.5506, 0.8166, 0.6694], ["O", 0.5247, 0.4925, 0.8848], ["N", 0.582, 0.1498, 0.7095], ["O", 0.9584, 0.8684, 0.4719], ["O", 0.5844, 0.8168, 0.8023], ["Ti", 0.3116, 0.1135, 0.6576], ["Si", 0.5998, 0.931, 0.775], ["O", 0.2931, 0.7429, 0.6867], ["Ti", 0.5059, 0.8982, 0.6105], ["O", 0.5968, 0.0998, 0.9865], ["O", 0.6485, 0.572, 0.8127], ["O", 0.8654, 0.519, 0.5075], ["Si", 0.4825, 0.7792, 0.4853], ["O", 0.4684, 0.5666, 0.6733], ["Si", 0.8343, 0.8408, 0.7624], ["O", 0.1391, 0.7231, 0.4796], ["N", 0.1695, 0.6414, 0.9642], ["O", 0.0002, 0.099, 0.9675], ["O", 0.6067, 0.0434, 0.8038], ["O", 0.9087, 0.6457, 0.9482], ["O", 0.3295, 0.3263, 0.9686], ["O", 0.1667, 0.9827, 0.7655], ["Ti", 0.8343, 0.2976, 0.7573], ["O", 0.448, 0.0123, 0.6604], ["O", 0.3761, 0.9356, 0.8991], ["O", 0.9747, 0.0874, 0.6698], ["O", 0.8226, 0.1657, 0.7268], ["O", 0.675, 0.3699, 0.5053], ["O", 0.6044, 0.1035, 0.9072], ["O", 0.7507, 0.5143, 0.6517], ["O", 0.9848, 0.8704, 0.942], ["Si", 0.4799, 0.0497, 0.7081], ["O", 0.3951, 0.8487, 0.4562], ["O", 0.7387, 0.9874, 0.6665], ["N", 0.4271, 0.6143, 0.8223], ["N", 0.5768, 0.7653, 0.5784], ["O", 0.1003, 0.688, 0.7262], ["Si", 0.6324, 0.0291, 0.9459], ["N", 0.0998, 0.2939, 0.7137], ["O", 0.3711, 0.7023, 0.9011], ["O", 0.4051, 0.7164, 0.5195], ["O", 0.3078, 0.6273, 0.7493], ["O", 0.2116, 0.5257, 0.6882], ["O", 0.2872, 0.3685, 0.5785], ["Ti", 0.0447, 0.3761, 0.8916], ["Ti", 0.2682, 0.9144, 0.8593], ["Ti", 0.5523, 0.2961, 0.7446], ["O", 0.8125, 0.9082, 0.5525], ["O", 0.5175, 0.3032, 0.9345], ["O", 0.1382, 0.0981, 0.4723], ["Si", 0.0476, 0.9835, 0.6492], ["O", 0.0415, 0.2636, 0.6153], ["O", 0.3132, 0.2542, 0.8957], ["Ti", 0.2344, 0.3925, 0.7143], ["Si", 0.4831, 0.4286, 0.6763], ["O", 0.8264, 0.4082, 0.7183], ["Ti", 0.279, 0.0928, 0.7727], ["O", 0.5575, 0.674, 0.4639], ["N", 0.9627, 0.3121, 0.7851], ["Ti", 0.8707, 0.2678, 0.6064], ["O", 0.7059, 0.4938, 0.9391], ["N", 0.6061, 0.389, 0.6984], ["O", 0.2413, 0.1143, 0.9538], ["O", 0.351, 0.1657, 0.6034], ["O", 0.9479, 0.017, 0.8829], ["O", 0.491, 0.9531, 0.7434], ["Ti", 0.0341, 0.8526, 0.8835], ["O", 0.3905, 0.3665, 0.7063], ["N", 0.527, 0.2425, 0.8544], ["O", 0.3036, 0.4984, 0.9177], ["O", 0.8087, 0.1321, 0.8349], ["O", 0.8737, 0.331, 0.4758], ["Ti", 0.2016, 0.6437, 0.9111], ["O", 0.9563, 0.7343, 0.8682], ["O", 0.1273, 0.9202, 0.5205], ["O", 0.307, 0.0654, 0.8297], ["O", 0.8271, 0.1307, 0.5923], ["Ti", 0.6188, 0.6027, 0.9122], ["Si", 0.2253, 0.4386, 0.8206], ["Ti", 0.6614, 0.8653, 0.5463], ["N", 0.1754, 0.8043, 0.8963], ["N", 0.1747, 0.0544, 0.6528], ["Si", 0.1122, 0.0588, 0.5194], ["O", 0.805, 0.7613, 0.8017], ["O", 0.0105, 0.9672, 0.6026], ["O", 0.4959, 0.4198, 0.7755], ["Si", 0.9368, 0.1303, 0.8513], ["O", 0.7491, 0.731, 0.5122], ["O", 0.4538, 0.523, 0.5721], ["O", 0.3776, 0.8545, 0.9785]]}, "definitions": "The barrier for holes is the channel's valence edge less the insulator's, and that for electrons is the insulator's conduction edge less the channel's. By our own rule, the glass's valence edge passes over one filled level for every 20 anions, which in oxides usually puts it 0.2 to 0.7 eV under the highest, and with nitrogen can put it further. Its conduction edge passes over up to as many empty levels that are spread over fewer than ten atoms.", "run_times": ["r²SCAN and HSE06 on the channel's crystal in our DFT code (8 atoms): 28 s on 16 vCPUs (AMD EPYC).", "melt, quench and vibrations of the glass with PET-MAD, 6 runs (113 atoms): 1,363 to 2,914 s each on 4 vCPUs (AMD EPYC, Intel Xeon).", "r²SCAN relaxation of the glass in our DFT code, 6 runs (113 atoms): 298 to 844 s each on 16 vCPUs (Intel Xeon).", "levels of the glass in our DFT code, once with HSE06 and twice with dielectric-dependent PBE0, 6 runs (113 atoms): 553 to 2,884 s each on 16 vCPUs (AMD EPYC, Intel Xeon).", "melt and quench of the insulator on the channel with PET-MAD, 10 runs (254 atoms): 646 to 1,513 s each on 16 vCPUs (AMD EPYC, Intel Xeon).", "r²SCAN relaxation of the stack in our DFT code, 10 runs (254 atoms): 183 to 639 s each on 16 vCPUs (AMD EPYC, Intel Xeon)."]}